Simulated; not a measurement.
{"formula": "Sc2TaIr5B2", "space_group": "P4/mbm", "property": "relaxed structure and formation energy", "method": {"name": "r²SCAN", "program": "our DFT code", "known_error": "On alloys and other crystals with few anions or none in our tests, it missed measured formation enthalpies by 0.05 eV per atom and volumes by 1.5% on average. Its competing phases and elements may have used any of our builds. Put on one zero, their energies agreed within 0.13 meV per atom in nine of ten, but about one magnetic run in fifty ended in another state."}, "notes": ["A learned potential took the relaxation's first steps, and DFT finished it. No distortion of lower symmetry was looked for, except any that an order of spins or orbitals brings, so the crystal may be unstable against one.", "The values with spin–orbit coupling rest on a further run, with no atom moved. All the others leave it out. In our tests on six compounds, our DFT code and VASP differed by 0.01 eV per atom on average in the coupling's effect on the formation energy.", "The hull is built from a list of measured and predicted phases of these elements, in the same method. Most of those were relaxed by a learned potential and then loosely by DFT, which in a few left the potential's cell as it was.", "In our tests the cohesive energies of 22 transition metals missed by 0.4 eV per atom on average, and a compound carries its elements' errors in proportion.", "The states at the Fermi level are averaged over about 0.1 eV.", "A label such as Ir1 counts that element's sites, in the structure's order.", "Our list of phases has no other structure of this formula, so none was compared."], "values": {"formation_energy_eV_per_atom": -0.88, "energy_above_hull_meV_per_atom": 24, "cohesive_energy_eV_per_atom": 7.28, "band_gap_eV": 0.0, "states_at_fermi_level_per_eV_per_atom": 0.28, "unenhanced_sommerfeld_coefficient_mJ_per_K2_per_mol_of_atoms": 0.66, "density_g_per_cm3": 14.89, "volume_Å3_per_atom": 13.98, "magnetic_order": "none", "formation_energy_with_spin_orbit_eV_per_atom": -0.867, "band_gap_with_spin_orbit_eV": 0.0, "states_at_fermi_level_with_spin_orbit_per_eV_per_atom": 0.3, "dimensions_of_bonding": 3, "is_polar": false, "nearest_neighbours_Å": {"Ir–B": 2.25, "Ta–Ir": 2.68, "Sc–B": 2.7}, "neighbours": {"Sc": "3 B (1 at 2.70 and 2 at 2.78 Å), 10 Ir (2 at 2.82, 4 at 2.88 and 4 at 2.98 Å), 2 Sc at 3.25 Å and 2 Ta at 3.42 Å", "Ta": "8 Ir at 2.68 Å, 2 Ta at 3.25 Å and 4 Sc at 3.42 Å", "Ir1": "4 B at 2.25 Å, 4 Ir at 2.69 Å and 4 Sc at 2.82 Å", "Ir2": "2 B at 2.26 Å (92° apart), 2 Ta at 2.68 Å, 4 Ir (1 at 2.69, 1 at 2.75 and 2 at 3.02 Å) and 4 Sc (2 at 2.88 and 2 at 2.98 Å)", "B": "6 Ir (2 at 2.25 and 4 at 2.26 Å) and 3 Sc (1 at 2.70 and 2 at 2.78 Å)"}, "lowest_mixture_of_other_formulas": [{"formula": "Sc3Ir5B2", "space_group": "P4/mbm", "share_of_atoms": 0.5, "formation_energy_eV_per_atom": -0.961, "structure_is_from": "the Materials Project"}, {"formula": "TaIr3", "space_group": "Pm-3m", "share_of_atoms": 0.3, "formation_energy_eV_per_atom": -0.751, "structure_is_from": "the Materials Project"}, {"formula": "ScTaB4", "space_group": "Immm", "share_of_atoms": 0.15, "formation_energy_eV_per_atom": -0.948, "structure_is_from": "Alexandria"}, {"formula": "ScIr", "space_group": "Pm-3m", "share_of_atoms": 0.05, "formation_energy_eV_per_atom": -1.122, "structure_is_from": "the Materials Project"}], "energy_above_that_mixture_meV_per_atom": 24}, "structure": {"cell": {"a": 9.273, "c": 3.252}, "sites": [["Sc", "4g", 0.1756, 0.6756, 0], ["Ta", "2a", 0, 0, 0], ["Ir", "2c", 0, 0.5, 0.5], ["Ir", "8j", 0.0717, 0.2185, 0.5], ["B", "4g", 0.3812, 0.8812, 0]], "relaxed_in": "r²SCAN", "before_relaxation": {"source": "a calculated one from the Alexandria database", "space_group": "P4/mbm", "cell": {"a": 9.355, "c": 3.257}, "sites": [["Sc", "4g", 0.1758, 0.6758, 0], ["Ta", "2a", 0, 0, 0], ["Ir", "2c", 0, 0.5, 0.5], ["Ir", "8j", 0.0716, 0.2188, 0.5], ["B", "4g", 0.3803, 0.8803, 0]]}}, "notes_on_the_results": {"notes": ["The formation energy is relative to hcp Sc (ferromagnetic in r²SCAN, unlike the real metal; the moments lower that metal by about 40 meV per Sc atom), bcc Ta, fcc Ir and α-rhombohedral B.", "No lower state came from starting with parallel spins.", "Its electrons could fill whole bands, but these overlap the next by at least 1.74 eV."]}, "run_times": {"relaxation_and_ground_state": ["The learned potential PET-MAD, first guess at the structure, which DFT may not use (20 atoms): 11 s on 4 vCPUs (Intel Xeon).", "Our DFT code, r²SCAN single point, 4 runs (20 atoms): from 25 s (32 k-points, spin-polarised) to 59 s (112 k-points, spin-polarised, light settings) on 4 vCPUs (Intel Xeon), summing to 2.6 min.", "Our DFT code, r²SCAN single point (20 atoms, 324 k-points): 21 s on 16 vCPUs (Intel Xeon).", "Our DFT code, r²SCAN relaxation, 2 runs (20 atoms): 12 s (126 k-points, 6 steps) and 23 s (324 k-points, 4 steps) on 16 vCPUs (Intel Xeon).", "Our DFT code, r²SCAN single point with band energies (20 atoms, 144 k-points, bands at 108 k-points): 21 s on 16 vCPUs (Intel Xeon).", "Our DFT code, r²SCAN single point with density of states (20 atoms, 108 k-points, 864-point k-mesh for the density of states): 24 s on 16 vCPUs (Intel Xeon).", "Our DFT code, r²SCAN+SOC single point with density of states (20 atoms, 108 k-points, 864-point k-mesh for the density of states): 99 s on 16 vCPUs (Intel Xeon).", "Together these used 64 vCPU-minutes."]}}